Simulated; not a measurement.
{"formula": "Y5Au2In", "space_group": "I4/mcm", "property": "plasma frequency and Fermi velocity", "method": {"name": "r²SCAN", "program": "The DFT code and BoltzTraP2 26.3.1", "known_error": "In our tests on 28 metals, its plasma frequencies missed the measured ones by 13% in the median and were mostly too high, most of all in the magnets Fe and FeSn, at 1.7 and 2.6 times the measured."}, "notes": ["BoltzTraP2 interpolated the bands from 851 irreducible k-points. The sums over the Fermi surface are at 300 K, without spin–orbit coupling. The plasma frequency is Drude's, unscreened. All electrons are taken to have one mean free path λ, which isn't calculated. Correlations that make electrons heavier are left out.", "These are the figures of the magnetic order that is given, and can change much with that order."], "caution": "The crystal's structure or ground state is in some doubt; see the notes after the results.", "structure": {"cell": {"a": 8.054, "c": 13.293}, "sites": [["Y", "4c", 0, 0, 0], ["Y", "16l", 0.16, 0.66, 0.1407], ["Au", "8h", 0.3661, 0.8661, 0], ["In", "4a", 0, 0, 0.25]], "relaxed_in": "r²SCAN", "starting_structure": "a calculated one from the Alexandria database"}, "values": {"plasma_frequency_eV": 2.11, "rms_fermi_velocity_1e5_m_per_s": 1.97, "resistivity_times_mean_free_path_1e-16_ohm_m2": 23.8, "lowest_plasma_frequency_eV": 2.06, "highest_plasma_frequency_eV": 2.19, "resistivity_times_mean_free_path_along_best_axis_1e-16_ohm_m2": 21.9, "resistivity_times_mean_free_path_along_worst_axis_1e-16_ohm_m2": 24.8, "spin_polarisation_of_current_percent": -7}, "ground_state": {"method": "r²SCAN", "program": "dft", "energy_above_hull_meV_per_atom": 27, "magnetic_order": "ferromagnetic", "kind_of_order_is_decided_in_this_method": false}, "notes_on_the_results": {"notes": ["The plasma frequency is 2.06 eV in the ab plane and 2.19 along c, with a root mean square of 2.11.", "The resistivity times λ is 24.8 × 10⁻¹⁶ Ω m² in the ab plane and 21.9 along c, with a harmonic mean of 23.8.", "The mean plasma frequency is 1.44 eV for the majority spin and 1.54 eV for the minority spin, which add in squares. In these sums the two spins have 0.61 and 0.57 states per eV and atom, with root-mean-square velocities of 1.88 and 2.07 × 10⁵ m/s. With one relaxation time, the current's spin polarisation is 7%, in favour of the minority spin.", "The remaining notes are on the crystal's structure and ground state.", "The magnetic order is undecided, since a rougher run with opposed spins, which are slight within the atomic spheres, ended near or below parallel spins and wasn't followed up. DFT often gives a metal weak moments that the real one lacks, so this one's may not be real."]}, "run_times": {"this_property": ["r²SCAN single point with band energies, 10 runs (16 atoms, 200 k-points, spin-polarised): from 52 s (bands at 27 k-points) to 4.0 min (bands at 320 k-points) on 16 vCPUs (Intel Xeon), summing to 24 min.", "BoltzTraP2, band interpolation and Boltzmann transport, 5 runs (16 atoms): from 3 s (20 bands, 27 irreducible k-points) to 9 s (20 bands, 851 irreducible k-points) on 4 vCPUs (AMD EPYC), summing to 22 s.", "Together these used 6.4 vCPU-hours."]}}